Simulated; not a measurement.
{"formula": "MnNi4Ir", "space_group": "Cmmm", "property": "magnetocrystalline anisotropy and orbital moments", "method": {"name": "r²SCAN with spin–orbit coupling, in the projected form, by second variation, summed by tetrahedra", "program": "dft", "known_error": "On 20 ferromagnetic metals in our tests, given their measured structures and orders, it had the measured easy direction for 16 and the anisotropy constant within a factor of two for 10, but another order can reverse its sign. r²SCAN has no unique form for spins that can tilt. On 60 random magnets with small cells, in the DFT code but with smearing, older PAW data and coarser k-meshes, the spin–orbit part in its multicollinear form, which we trust less, differed from the projected form's by a median of 21%, and had the other sign for 6. In the projected form, second variation came within 10% of self-consistent runs for 56 of the 58 of those that had both."}, "notes": ["The anisotropy field is 2K/M, the magnetic hardness is √(K/μ₀M²), and the bound on the energy product is for a coercivity as large as that field.", "With so heavy an element, second variation can be a third off a self-consistent result.", "The anisotropy is for 0 K, and includes the dipolar energy. We haven't tested the orbital moments against measurements.", "An element's sites are numbered as they come in the structure.", "The remaining notes are on the crystal's structure and ground state.", "r²SCAN can give a metal moments that are too large, or that the real one lacks, and can choose the wrong order."], "structure": {"cell": {"a": 3.604, "b": 10.715, "c": 3.623}, "sites": [["Mn", "2a", 0, 0, 0], ["Ni", "4i", 0, 0.3282, 0], ["Ni", "4j", 0, 0.1727, 0.5], ["Ir", "2c", 0.5, 0, 0.5]], "relaxed_in": "r²SCAN", "starting_structure": "a calculated one from the Alexandria database"}, "values": {"anisotropy_constant_MJ_per_m3": 0.84, "anisotropy_energy_meV_per_magnetic_atom": 0.074, "easy_axis": "b", "hard_axis": "a", "direction_is_clear_of_the_k_point_error": true, "anisotropy_field_T": 1.9, "magnetic_hardness_parameter": 0.93, "bound_on_the_energy_product_kJ_per_m3": 243, "spin_magnetisation_T": 1.1, "orbital_moments_μB": {"spins along b": {"Mn": 0.083, "Ni1": 0.05, "Ni2": 0.048, "Ir": -0.042}, "spins along c": {"Mn": 0.045, "Ni1": 0.046, "Ni2": 0.029, "Ir": -0.012}}}, "ground_state": {"method": "r²SCAN", "program": "dft", "energy_above_hull_meV_per_atom": 50, "magnetic_order": "ferromagnetic"}, "notes_on_the_results": {"notes": ["Spin–orbit coupling is added to the collinear state by second variation. In r²SCAN the spin moments within atomic spheres are Mn 3.47, Ni1 0.77, Ni2 0.75, Ir 0.38 μB. The magnetic atoms are taken to be those of Mn, Ni1 and Ni2.", "The easiest direction is b. Spins along c cost 0.074 meV per magnetic atom more, and along a, the hardest, 0.457. The barrier between the first two is K = 0.84 MJ/m³, to within about 0.17 from the k-points and how they are summed.", "In meV per magnetic atom, the energy along c less that along b is made of +0.091 from spin–orbit coupling in second variation with smearing, −0.017 from removing the smearing and +0.000 from the dipolar fields between the atoms (without a sample's shape). Half the change in each element's spin–orbit energy is Mn −0.088, Ni +0.056, Ir +0.071. That splits what two elements cause together equally between them, and would add up to the first part if second order were exact. Here the shares add up to +0.039, which is far from it, so they are at best a rough guide to which element causes the anisotropy.", "Orbital moments are means over a site's atoms, projected on orthogonalised (Löwdin) atomic orbitals, in second variation, and positive where parallel to the atom's spin.", "The dipolar part is summed over the spin density of the run without spin–orbit coupling. It leaves out each atom's field on itself, taking an atom to be all the points that lie nearest to it.", "In its projected form, r²SCAN sees the spin density only along the direction that is being tested, so a tilt of the spins away from that direction has no exchange field.", "The finest k-mesh has 15,552 points. The directions' energies are summed on it by tetrahedra, which have no smearing but converge more slowly with the k-mesh. The density, the spin and orbital moments and the elements' shares have a Gaussian smearing of 0.1 eV. The PAW data and the cutoff, of 627 eV, are the defaults of the DFT code."]}, "run_times": {"this_property": ["r²SCAN single point (6 atoms, 576 k-points, spin-polarised): 30 s on 4 vCPUs (Intel Xeon).", "NumPy and SciPy, dipolar sum over the spin density: 3 s on 4 vCPUs (Intel Xeon).", "r²SCAN single point with force-theorem magnetic anisotropy, continued from the converged state, 2 runs (6 atoms, 576 k-points, spin-polarised): 5.8 min (4,608-point k-mesh for the non-self-consistent bands) and 9.3 min (15,552-point k-mesh for the non-self-consistent bands) on 4 vCPUs (Intel Xeon).", "Together these used 62 vCPU-minutes."]}}